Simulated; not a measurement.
{"material": "amorphous Si₆₂B₂₈Al₁₀ oxynitride with 62% N", "nominal_atomic_percent": {"Al": 4.2, "B": 11.76, "N": 35.97, "O": 22.04, "Si": 26.03}, "how_its_cells_were_made": "The learned potential PET-MAD-S 1.6 cooled 6 melts of about 100 atoms (starting temperature 3800 to 4300 K) at 100 to 120 K/ps, with its pressure corrected to DFT's, to 45% of their starting temperature, and then to 300 K in a few ps. VASP, in r²SCAN+rVV10 without spin, then relaxed each glass's atoms and volume at 0 K. Springs kept the hot anions from pairing. So fast a quench leaves more disorder than a real glass has, and the composition may really crystallise or unmix.", "cell": "Number 5 of 6. One cell's values scatter about the glass's.", "atoms_in_the_cell": {"Al": 4, "B": 12, "N": 36, "O": 22, "Si": 26}, "structure": {"method": "A learned potential's quench, last relaxed in r²SCAN+rVV10 by our DFT code.", "cubic_cell_side_angstrom": 10.332, "positions_angstrom": {"Al": [[1.59, 7.83, 1.29], [5.53, 4.55, 7.48], [7.81, 3.52, 9.31], [9.86, 4.68, 4.88]], "B": [[6.89, 8.43, 1.06], [2.54, 8.53, 5.74], [3.66, 6.05, 0.63], [0.87, 1.64, 1.14], [4.43, 6.86, 4.7], [0.19, 9.4, 5.56], [2.73, 10.21, 1.18], [5.32, 2.42, 5.44], [8.06, 4.0, 1.64], [3.31, 4.17, 9.27], [3.42, 6.57, 6.91], [3.24, 3.16, 5.94]], "N": [[7.93, 2.71, 2.31], [0.72, 0.19, 4.79], [9.1, 4.99, 1.7], [5.83, 7.13, 4.93], [1.99, 9.36, 2.14], [4.13, 9.86, 1.0], [1.89, 0.79, 0.39], [8.15, 7.79, 0.67], [0.69, 3.06, 0.88], [9.68, 6.84, 7.18], [3.92, 5.81, 3.81], [2.3, 3.19, 8.92], [4.85, 1.03, 5.31], [4.67, 3.36, 6.32], [4.79, 3.8, 9.2], [2.81, 1.02, 3.68], [7.29, 7.25, 7.16], [0.14, 1.09, 2.28], [5.25, 1.94, 0.37], [10.15, 3.37, 3.66], [4.35, 1.02, 8.11], [0.95, 5.87, 4.86], [2.41, 2.06, 6.45], [3.43, 7.37, 5.66], [2.1, 6.37, 7.46], [4.75, 6.21, 7.36], [7.59, 4.43, 7.66], [3.05, 5.53, 9.81], [5.72, 0.84, 2.77], [1.13, 8.37, 5.87], [8.21, 5.48, 5.18], [9.55, 3.08, 8.96], [1.45, 8.12, 9.74], [9.15, 9.42, 6.03], [3.32, 7.16, 1.4], [6.94, 9.81, 0.54]], "O": [[9.9, 10.01, 10.24], [0.19, 7.12, 1.92], [1.52, 0.33, 8.27], [3.03, 9.8, 5.89], [10.11, 4.17, 6.53], [4.7, 5.16, 1.16], [7.05, 4.13, 0.53], [5.18, 8.94, 7.08], [5.84, 7.87, 1.71], [0.57, 5.35, 9.54], [6.88, 0.38, 6.58], [5.29, 3.42, 2.42], [2.7, 3.84, 4.9], [6.36, 2.85, 4.63], [6.87, 2.16, 8.71], [8.37, 9.17, 8.53], [1.74, 4.85, 2.55], [6.55, 5.43, 3.05], [8.96, 1.84, 6.6], [8.23, 7.25, 3.21], [4.36, 9.03, 3.52], [8.39, 1.05, 4.24]], "Si": [[9.31, 1.98, 3.22], [8.99, 6.78, 1.82], [2.24, 0.82, 5.31], [8.66, 8.26, 7.24], [0.84, 6.75, 6.32], [1.32, 0.2, 3.16], [5.38, 3.62, 0.61], [1.71, 6.49, 9.12], [2.62, 1.58, 8.08], [0.69, 3.69, 9.59], [4.3, 8.43, 1.97], [5.3, 2.06, 9.01], [5.03, 5.05, 2.83], [0.3, 4.13, 2.19], [8.45, 9.27, 10.13], [5.23, 0.19, 6.76], [8.25, 5.86, 6.84], [9.12, 3.24, 7.33], [5.72, 7.46, 6.66], [1.1, 9.85, 9.66], [7.24, 6.41, 4.19], [8.3, 0.58, 5.84], [5.59, 0.44, 1.09], [6.48, 2.31, 3.11], [2.27, 5.18, 4.09], [4.41, 0.34, 3.78]]}}, "density": {"method": "The volume that VASP's r²SCAN+rVV10 gave after the learned potential's quench.", "known_error": "It was 4% from the measured density (root mean square) in 45 oxide glasses and dense films.", "g_per_cm3": 2.75}, "thermal_conductivity": {"method": "Calculated by the harmonic theory of Allen and Feldman, in r²SCAN+rVV10 without spin, by our plane-wave PAW DFT code. That relaxed the cell's atoms again at its volume, to 0.003 eV/Å, and found its force constants by perturbation theory, at 500 eV and Γ. They were interpolated to 4×4×4 wavevectors, with the long-ranged forces of the Born charges. A mode's diffusivity sums its couplings to the others by the heat flux, and we gave that sum's delta function a Gaussian's standard deviation of 1.9 meV, which is four spacings of the lower half of the modes. The modes have Bose–Einstein statistics, and the structure is frozen at every temperature. Anharmonicity, the long free paths of sound waves, any electrons' heat and a film's interfaces are left out.", "known_error": "It usually reads low, and it failed its check on films. For about 55 bulk oxide glasses at room temperature, it gave a median 0.8 of the measured value, and 0.65 to 1.1 for eight in ten. About a quarter of those were measured as diffusivities, which we multiplied by our own heat capacities. For 19 oxide and nitride films the median was 0.8 too, but that range was 0.5 to 1.6, and it predicted the changes between one laboratory's films no better than assuming none. In–Zn and In–Ga–Zn oxides read 0.45 to 0.75, and no oxide of Hf or Zr could be checked. Other temperatures are nearly unchecked, and the cold values can be much lower still, as Si₃N₄'s was at 100 K.", "cautions": ["Some of these results are doubtful; see the notes after them."], "at_300_k_w_per_m_k": 1.16, "along_x_y_and_z_at_300_k_w_per_m_k": [1.3, 1.15, 1.04], "by_temperature_w_per_m_k": {"100 K": 0.441, "150 K": 0.695, "200 K": 0.893, "250 K": 1.05, "300 K": 1.16, "400 K": 1.32, "500 K": 1.42, "600 K": 1.49}, "notes_on_the_results": {"cautions": ["In this cell, halving or doubling the Gaussian changes the value at 100 K by 13%."]}}, "dielectric_response": {"method": "Perturbation theory in r²SCAN+rVV10 by our DFT code, on a shifted 2×2×2 mesh, with the ions' part from the harmonic modes at Γ. One soft mode can dominate that part in a cell.", "known_error": "These weren't themselves checked against measurements. In 356 oxide cells both constants were a median 2% above those of a method in VASP, whose static constant erred by about 25% against measured oxides. That one was 1.6 to 1.8 times too high for five of nine films with much La or Zr, and only 0.4 to 0.6 of the four highest measured constants, those of Nb₂O₅, SrTa₂O₆, LaLuO₃ and a bismuth borate.", "electronic_dielectric_constant": 3.37, "static_dielectric_constant": 6.64, "mean_born_charges_e": {"Al": 2.68, "B": 2.06, "N": -2.22, "O": -1.92, "Si": 3.34}}, "run_times": ["r²SCAN+rVV10 relaxation, perturbation theory with a field and Allen–Feldman sums in our DFT code (100 atoms): 345 s on 16 vCPUs (AMD EPYC)."]}